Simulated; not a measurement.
{"formula": "CaZrGeO5", "space_group": "P-1", "property": "doping limits", "method": {"name": "r²SCAN supercells of the charged native defects, at one k-point, corrected for their size, and set against HSE06's band edges", "program": "VASP 6.6.1, with our DFT code for the band edges and the permittivity, and pydefect 0.10.1 for the correction", "known_error": "Where two crystals' limits differed by 0.75 eV or more, the one with the lower value had reached the higher measured carrier density in 26 of 26 p-type pairs, mostly against three oxides, and 36 of 47 n-type ones, and in wide gaps the limits can be too hopeful by 0.7 eV or more."}, "notes": ["The limits are from vacancies of Ca, Zr, Ge and O; the vacancy of a whole GeO₄ ion; interstitial Ca, Zr, Ge and O; the antisites O on Ca, O on Zr, O on Ge, Ca on O, Zr on O, Zr on Ca, Ge on O, Ge on Ca, Ca on Zr, Ca on Ge and Ge on Zr. Of the sites of O, only three were calculated. Net charges are in brackets, with any spin. With its electrons paired, each is taken at its usual charges, or, if it has none, at growing charges of both signs, up to one that is too great for it, and beyond 4 only as far as its ions' full charges lead. Unpaired electrons are tried where one of those states has a level for them. A listed state needn't be the defect's stable one anywhere in the gap, and at a high charge may include carriers that the host traps beside it. No molecular ion was calculated as an interstitial. The supercell has 80 atoms, and its images lie 10.5 Å apart. There, at one mean-value k-point, away from Γ, VASP relaxed 174 defect structures with PBEsol, and then, with r²SCAN, each defect's best at each charge that it held. A relaxation stops, often at its first step in the second functional, once it is predicted to gain under 4 meV more in the first or 8 meV in the second, and that gain is counted. One that runs out of steps may have up to 50 meV left. The size correction (after Kumagai and Oba) uses a static permittivity of 13 to 20 by axis.", "A limit is the Fermi level at which the first of these native defects costs nothing, and says nothing of whether a dopant dissolves or is shallow.", "The remaining notes are on the crystal's structure and ground state.", "The gap in r²SCAN is typically 20 to 30% too narrow, by our tests."], "caution": "Some of these results are doubtful; see the notes after them.", "structure": {"cell": {"a": 5.579, "b": 5.79, "c": 7.469, "alpha": 104.42, "beta": 101.78, "gamma": 107.29}, "sites": [["Ca", "2i", 0.3462, 0.6811, 0.2052], ["Zr", "1a", 0, 0, 0], ["Zr", "1b", 0, 0, 0.5], ["Ge", "2i", 0.3148, 0.6747, 0.7508], ["O", "2i", 0.0734, 0.6627, 0.8728], ["O", "2i", 0.1028, 0.9303, 0.2509], ["O", "2i", 0.2829, 0.3748, 0.6045], ["O", "2i", 0.3112, 0.891, 0.6251], ["O", "2i", 0.3975, 0.2459, 0.0567]], "relaxed_in": "r²SCAN", "starting_structure": "a calculated one from the Materials Project"}, "values": {"host_band_gap_eV": 5.67, "p_type_limit_above_valence_band_eV": 1.64, "n_type_limit_below_conduction_band_eV": 1.28, "growth_for_these_limits": "the best for each doping"}, "ground_state": {"method": "r²SCAN", "program": "our DFT code", "energy_above_hull_meV_per_atom": 10, "magnetic_order": "none"}, "notes_on_the_results": {"notes": ["Aligned by the mean electrostatic potential, HSE06's valence-band top lies 0.77 eV below r²SCAN's, and its conduction-band bottom 0.36 eV above r²SCAN's, whose gap is 4.54 eV with the supercell's settings. HSE06 can make a gap this wide too narrow, and both limits too hopeful. In our tests the limits were up to 0.7 eV too hopeful in main-group oxides and nitrides, and the gaps fell shortest in salts, while those of titanates and a tantalate were about right. The chemical potentials are bounded by the crystal's competing phases, calculated in our DFT code with r²SCAN at 0 K, and by O₂ at 1000 K and 1 bar, with free energies from CODATA and the NIST-JANAF tables. Any lower form of its own formula is ignored. These energies put the crystal 10 meV per atom above its competing phases of other formulas, which is within the functional's error, so it is taken as level with them, which narrows the chemical potentials' range or fixes them.", "p-type limit: 1.64 eV, counted from the valence-band top into the gap. With the Fermi level there, Zr on Ca (2+) costs nothing. This is with chemical potentials, counted from the elements at 0 K, of −5.85 eV for Ca, −9.03 eV for Zr, −3.53 eV for Ge and −1.10 eV for O, in equilibrium with O₂ gas at 1000 K and 1 bar, solid ZrO₂ from the Materials Project, solid CaGeO₃ from the Materials Project and solid Ca₂GeO₄ from the Materials Project.", "In that growth, with the Fermi level at the valence-band top, the formation energies, in the order in which the donors would pin it, are −3.27 eV for Zr on Ca (2+), −7.83 eV for Ge on O (6+), −2.51 eV for the O vacancy (2+), −4.89 eV for interstitial Ge (4+), −4.80 eV for Ca on O (4+), −4.55 eV for interstitial Zr (4+), −4.47 eV for the GeO₄ vacancy (4+), −2.20 eV for interstitial Ca (2+), −5.17 eV for Ca on O (5+, spin 1/2), −4.88 eV for Ge on O (5+, spin 1/2), −4.87 eV for the GeO₄ vacancy (5+, spin 1/2), −5.56 eV for Zr on O (6+), −3.66 eV for Ge on O (4+), −5.38 eV for Zr on O (7+, spin 1/2), −1.98 eV for interstitial Ge (3+, spin 1/2), −1.11 eV for Ge on Ca (2+), −2.21 eV for Zr on O (5+, spin 1/2), −0.94 eV for Ca on O (3+, spin 1/2), −1.25 eV for Zr on O (4+), −0.66 eV for interstitial Zr (3+, spin 1/2), −0.12 eV for interstitial Ge (2+), −0.11 eV for Ge on O (3+, spin 1/2), 0.84 eV for Ca on O (2+), 2.54 eV for Zr on O (3+, spin 1/2), 3.40 eV for O on Zr (4+), 2.43 eV for Ge on O (2+), 3.68 eV for O on Zr (3+, spin 1/2), 1.26 eV for Zr on Ca (+, spin 1/2), 1.36 eV for Ge on Ca (+, spin 1/2), 4.11 eV for O on Ge (2+), 5.11 eV for O on Zr (2+), 6.07 eV for Zr on O (2+, spin 1), 3.98 eV for interstitial Ge (+, spin 1/2), 3.99 eV for O on Ca (+, spin 1/2), 5.20 eV for O on Ge (+, spin 1/2), 6.81 eV for O on Zr (+, spin 1/2) and 10.58 eV for Zr on O (+, spin 1/2). Where a defect costs more at a greater charge, by these energies it never takes that charge with the Fermi level in the gap. For a lower form of Zr on O (6+) and a lower form of Zr on O (5+, spin 1/2) there is only a rough estimate from PBEsol, by which each would pin the Fermi level later. Zr on Ca (2+) has 7 O at 2.01 to 2.46 Å, where Ca had 7 O at 2.27 to 2.69 Å.", "n-type limit: 1.28 eV, counted from the conduction-band bottom into the gap. With the Fermi level there, the Ca vacancy (2−) costs nothing. This is with chemical potentials, counted from the elements at 0 K, of −4.08 eV for Ca, −5.49 eV for Zr, 0.00 eV for Ge and −2.87 eV for O, in equilibrium with elemental Ge, solid ZrO₂ from the Materials Project, solid CaGeO₃ from the Materials Project and solid Ca₂GeO₄ from the Materials Project.", "In that growth, with the Fermi level at the conduction-band bottom, the formation energies, in the order in which the acceptors would pin it, are −2.56 eV for the Ca vacancy (2−), −2.50 eV for Ca on Zr (2−), −2.43 eV for interstitial O (2−), −3.65 eV for the Ge vacancy (4−), −3.55 eV for O on Ca (4−), −3.20 eV for the Zr vacancy (4−), −1.28 eV for Ca on Ge (2−), −0.80 eV for Ge on Zr (2−), −0.83 eV for O on Ca (3−, spin 1/2), −0.43 eV for the Ge vacancy (3−, spin 1/2), −0.09 eV for O on Ge (6−), 0.04 eV for O on Ge (4−), 0.19 eV for O on Zr (6−), 0.51 eV for the Zr vacancy (3−, spin 1/2), 1.29 eV for Ge on O (5−, spin 1/2), 1.07 eV for Ge on O (4−), 1.19 eV for O on Zr (4−), 0.44 eV for Ge on Zr (−, spin 1/2), 1.55 eV for Ge on O (3−, spin 1/2), 1.05 eV for O on Ca (2−), 2.66 eV for Ca on O (4−), 2.35 eV for O on Ge (3−, spin 1/2), 4.15 eV for Zr on O (5−, spin 1/2), 1.76 eV for Ge on O (2−), 1.09 eV for interstitial O (−, spin 1/2), 3.33 eV for O on Zr (3−, spin 1/2), 3.36 eV for Ca on O (3−, spin 1/2), 5.02 eV for Zr on O (4−), 4.26 eV for Zr on O (3−, spin 1/2), 3.83 eV for Ca on O (2−), 5.26 eV for Zr on O (2−), 2.63 eV for Ca on Ge (−, spin 1/2), 5.61 eV for O on Ge (2−), 3.01 eV for Ge on O (−, spin 1/2), 6.58 eV for O on Zr (2−), 4.59 eV for O on Ca (−, spin 1/2), 4.88 eV for Ca on O (−, spin 1/2), 6.74 eV for Zr on O (−, spin 1/2), 8.57 eV for O on Ge (−, spin 1/2) and 10.17 eV for O on Zr (−, spin 1/2). Where a defect costs more at a greater charge, by these energies it never takes that charge with the Fermi level in the gap. For a lower form of Ca on O (2−), Ca on Zr (−) and a lower form of Zr on O (4−) there is only a rough estimate from PBEsol, by which each would pin the Fermi level later. Around the Ca vacancy (2−), its 7 nearest O (at first 2.27 to 2.69 Å away) move by 0.1 to 0.3 Å outwards.", "O on Ca (2+), O on Ge (4+), O on Ge (3+) and the Ca vacancy (−) are left out, since each doesn't hold that charge here, and takes electrons from the valence band or from distant atoms. O on Zr (5−) and O on Ge (5−) are left out, since each doesn't hold that charge here, and gives electrons to the conduction band or to distant atoms. Whether a defect holds a charge was tested only in PBEsol or r²SCAN, so a state that is left out might be held with the Fermi level between r²SCAN's band edge and HSE06's. A hole or an electron in a wide orbital that is made of a band's own states is taken to move with that band's edge from r²SCAN to HSE06. The formation energies above include that change, which is 0.36 eV for Ge on Zr (−, spin 1/2)."]}, "run_times": {"this_property": ["Our DFT code, r²SCAN single point (16 atoms, 48 k-points): 13 s on 4 vCPUs (AMD EPYC).", "Our DFT code, HSE06 single point with band energies (16 atoms, 36 k-points, bands at 2 k-points): 76 s on 16 vCPUs (AMD EPYC).", "Our DFT code, r²SCAN single point with band energies (16 atoms, 120 k-points, bands at 4 k-points): 9 s on 16 vCPUs (AMD EPYC).", "Our DFT code, r²SCAN DFPT Γ-point phonons, permittivity and Born charges with their ground state (16 atoms, 48 k-points, further k-points of its own for the field's response): 41 s on 16 vCPUs (AMD EPYC).", "pydefect, finite-size charge corrections, 252 runs: 1 to 3 s each on 4 vCPUs, summing to 11 min.", "Its runs, timed or not, include those on the perfect crystal, and any on an element, but not those behind its hull of competing phases."]}}